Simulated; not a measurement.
{"stack_from_the_bottom_up": "Si-terminated CoSi2(111) | about 12 F atoms per nm² | Si-terminated CoSi2(111)", "subject": "The electrical resistance and the adhesion of a join that holds foreign atoms, such as an etch, a precursor or the air leaves, as at the floor of a via in a chip's wiring.", "series": ["Conductors on both sides of about 12 F atoms per nm² (what changes is the conductor)", "F between two crystals of Si-terminated CoSi2(111) (what changes is its amount)", "About 12 foreign atoms per nm² between two crystals of Si-terminated CoSi2(111) (what changes is their element)"], "method": {"structure": "Plane-wave PAW r²SCAN in our DFT code, at 0 K, with a smooth cutoff centred on 570 eV and no spin–orbit coupling. The slab has 130 atoms and 61 Å², with vacuum beyond it and a dipole correction. Its crystals share one plane lattice, at which each bulk was relaxed along the normal. Each lead's outer planes keep that bulk's spacing, and the upper ones move as one block. The rest was relaxed with 14 k-points in the plane and 0.2 eV of Gaussian smearing, without spin.", "search": "The learned potentials PET-MAD-XS and PET-MAD proposed forms, in 2,880 relaxations and short anneals. Those varied each crystal's translation and twin, the foreign atoms' places, those of a compound's unlike atoms, and the number of each lead's atoms at its face (by whole formula units), which come from or go to its bulk. The first, independent searches ended 0.02, 0.18, 0.19 and 0.30 J/m² over PET-MAD's lowest, and others went on from their forms, so a lower one may well exist. r²SCAN relaxed 12 forms, and the lowest that kept both leads' crystals whole is given, whose start PET-MAD had put 0.02 J/m² over its own. The faces, their orientation and the repeat were chosen, and the foreign atoms were kept at the join and from forming a gas's molecules, so their loss wasn't tried.", "resistance": "Landauer transmission at zero bias between two semi-infinite perfect crystals, from plane-wave PAW DFT in our DFT code, in r²SCAN, PBEsol and LAK (the meta-GGA of Lebeda, Aschebrock and Kümmel), all on one structure. The junction's potential comes from a slab of 220 atoms, with about 15 Å or more of each crystal, k-points that span 38 Å or more, a Gaussian smearing of 0.1 eV and no search for lower electronic states. Each crystal's potential comes from a bulk run of its own. The plane waves fade out smoothly around 570 eV in r²SCAN, 510 eV in PBEsol and 570 eV in LAK. The conductance per area, G, is averaged over the electrons' energies at 300 K, with the atoms at rest, and is summed over 383 inequivalent k-points in r²SCAN, which the program refined. With G₁ and G₂ the perfect crystals' ballistic conductances, the specific resistance is 1/G − (1/G₁ + 1/G₂)/2, a formula that takes the arriving electrons' directions to be randomised. 1 fΩ m² is 10⁻¹⁵ Ω m².", "adhesion": "The work of separation is the least that was found for a cut at the join, with the foreign atoms free to take any place on either face, so a fast crack may need more. The leads' atoms only relax after each such move, though that can rebuild a face. None comes from or goes to the bulk on parting, so the faces keep any vacancies of the join. The potentials relaxed 690 partings, and r²SCAN their best 6. Those came from two independent searches, whose works agreed within 0.01 J/m². They tried other places for the foreign atoms only in cuts that ran among them or within about a plane of the nearest, though then from any depth, and only relaxed the other cuts. Each half keeps the stack's plane lattice, and was shaken and relaxed by r²SCAN, with no other search for reconstructions. The energies are single points with 28 k-points and 0.15 eV of smearing, extrapolated to none, each with a search for lower electronic states, which tries other magnetic orders in r²SCAN only. PBEsol and RPBE use r²SCAN's structures, scaled evenly to their own mean volume of the two leads."}, "checks_and_errors": {"resistance": "This method missed its lab check. On sharp joins of 27 pairs of elemental metals, the main method differed from the resistances measured in cold, mostly sputtered multilayers by a factor of 1.8 on average, with 16 too high, and several off by over threefold. A magnet counted by a quarter of the sum of its two spins' resistances. Without the 4 pairs that mix most in those samples the mean factor was 1.6. Where two pairs' measurements differ by over 75%, it ordered them rightly 83% of the time. Through a layer of h-BN it was many orders of magnitude under the one measurement, whose transferred sheet may not have been in clean contact. We found no usable measurement for a conducting liner, a residue or a compound's join. As a second code, SIESTA with TBtrans repeated 88 of our smaller junctions in PBEsol, on the same structures and by the same formula. Of those, 53 had a liner or residue, and 81 were drawn at random. It gave no result on 2 more. It hadn't finished 2 more. Our DFT code's whole resistance differed from SIESTA's by a median 1.9%, and by at most 17%.", "adhesion": "Works of adhesion missed our lab check, on 12 similar pairs, nearly all with Cu. Clean cells at 0 K differed from the measurements, most of which were made hot, by 99% of their size on average (10 too high).", "our_tests_of_these_stacks": "In 12 stacks, longer leads with refined k-points moved the resistance by under 4%, but by 9% through graphene. In eight, denser k-points moved the work by under 1%. The structure is far less sure. Nearly tied forms have differed twofold in resistance. In ten such joins a repeat of 1.6 to 2 times the area, with nearly the same amount, changed the resistance by a median 11% and by up to 33%. It changed the work by a median 11% and by up to 43%, except that the weakest join's doubled. Those changes include any misses of the searches. In 12 drawn at random, a search of twice the effort from another seed ended over 0.01 J/m² lower twice and higher twice, by up to 0.09 J/m² (about 4% of a typical work). ", "limits": "A join with foreign atoms is in the lowest form that was found with the conductors' faces free to rearrange, and not as a process would leave it. Leads of one conductor are aligned or twinned, so their clean join has no ordinary grain boundary and little or no resistance, whereas two conductors' has its own. The repeat is too small for wide islands. Semilocal functionals can make an oxide or a halide conduct too well."}, "layers_in_r²SCAN": {"lower CoSi2": {"crystal": "fluorite", "surface_cells": 5, "principal_strains_in_the_plane_percent": [0.0, 0.0], "strain_along_the_normal_percent": 0.0}, "F": {"atoms": {"F": 7}, "atoms_per_nm2": 11.4, "range_of_their_heights_A": 2.54}, "upper CoSi2": {"crystal": "fluorite", "surface_cells": 5, "principal_strains_in_the_plane_percent": [0.0, 0.0], "strain_along_the_normal_percent": 0.0, "least_angle_between_its_closest_rows_and_those_of_the_crystal_below_deg": 0, "orientation": "the lower lead's"}, "the_conductor's_atoms_at_the_join_beyond_two_perfect_faces": 3}, "resistance": {"by_method": {"r²SCAN": {"specific_resistance_fOhm_m2": 227, "conductance_per_fOhm_m2": 0.004387, "perfect_crystal's_ballistic_conductance_per_fOhm_m2": 0.825, "percent_of_channels_reflected": 99.5, "program's_estimate_of_the_k_sum's_error_in_the_conductance_percent": 1.0}, "PBEsol": {"specific_resistance_fOhm_m2": 167, "conductance_per_fOhm_m2": 0.005941, "perfect_crystal's_ballistic_conductance_per_fOhm_m2": 0.833, "percent_of_channels_reflected": 99.3, "program's_estimate_of_the_k_sum's_error_in_the_conductance_percent": 1.0}, "LAK": {"specific_resistance_fOhm_m2": 263, "conductance_per_fOhm_m2": 0.003784, "perfect_crystal's_ballistic_conductance_per_fOhm_m2": 0.818, "percent_of_channels_reflected": 99.5, "program's_estimate_of_the_k_sum's_error_in_the_conductance_percent": 1.0}}, "range_across_methods_as_percent_of_their_mean": 43.8, "what_it_adds_to_a_via_of_10_by_10_nm_in_r²SCAN_ohm": 2270}, "adhesion": {"the weakest cut": {"work_of_separation_J_m2": {"r²SCAN": 0.06, "PBEsol": 0.04, "RPBE": 0.02}, "F_atoms_on_each_half": {"lower": 2, "upper": 5}, "outer_layers_of_each_relaxed_half_ending_at_its_face": {"lower": "5 Si / 5 Co / 5 Si / 2 F", "upper": "5 Si / 1 Co / 1 Si / 4 F + 1 Si / 1 F"}, "work_functions_of_the_parted_faces_in_r²SCAN_eV": {"lower half": 5.75, "upper half": 6.67}}}, "other_low_forms": [{"r²SCAN_energy_over_the_given_form_J_m2": 0.02, "r²SCAN_specific_resistance_fOhm_m2": 330, "doubts": ["Some of these results are doubtful; see the notes after them."], "notes_on_the_results": {"doubts": ["In r²SCAN: under 1% of the channels pass, so this is tunnelling, for which the method gives only trends and orders of magnitude."]}}, {"r²SCAN_energy_over_the_given_form_J_m2": 0.043, "r²SCAN_specific_resistance_fOhm_m2": 139, "doubts": ["Some of these results are doubtful; see the notes after them."], "notes_on_the_results": {"doubts": ["In r²SCAN: under 1% of the channels pass, so this is tunnelling, for which the method gives only trends and orders of magnitude."]}}], "with_copper_for_comparison": {"Cu(111) | about 12 F atoms per nm² | Cu(111)": {"specific_resistance_fOhm_m2": {"r²SCAN": 7.28, "PBEsol": 5.75, "LAK": 8.0}, "work_of_separation_J_m2": {"r²SCAN": 0.87, "PBEsol": 0.69, "RPBE": 0.22}}}, "bonds_and_charges_in_r²SCAN": {"F": {"its_atoms": {"F": {"atoms": 7, "mean_bader_charge_e": -0.87}}, "their_neighbours": {"F-F": {"shortest_A": 2.47}, "F-Si": {"shortest_A": 1.59, "within_2.02_A": {"for_each_atom": 1.0, "mean_A": 1.6}}, "F-Co": {"shortest_A": 3.19}}, "the_leads'_atoms_within_its_range_of_heights": {"Si": {"atoms": 1, "mean_bader_charge_e": 2.54}}, "the_leads'_atoms_that_it_touches_beyond_that_range": {"Si": {"atoms": 3, "mean_bader_charge_e": 1.48}}}, "the leads' deeper relaxed planes": {"lower CoSi2": {"Si": {"atoms": 15, "mean_bader_charge_e": 0.64}, "Co": {"atoms": 5, "mean_bader_charge_e": -1.2}}, "upper CoSi2": {"Si": {"atoms": 15, "mean_bader_charge_e": 0.58}, "Co": {"atoms": 5, "mean_bader_charge_e": -1.17}}}, "net_bader_charge_e_per_nm2": {"F": -10.0}}, "notes": ["From the bottom up, the repeat's layers of atoms around the F are 5 Si / 5 Co / 5 Si / 2 F / 1 F / 4 F + 1 Si (over 0.7 Å) / 1 Si / 1 Co / 5 Si / 5 Co / 5 Si, with 0.7, 0.7, 1.6, 1.1, 1.2, 1.1, 1.0, 0.7, 0.7 and 0.8 Å between their mean heights. One plane there is crossed by no bond of under 2.65 Å between the leads' atoms.", "A small or negative work, as in r²SCAN, PBEsol and RPBE, is unsure, since these methods have no long-range dispersion and only r²SCAN relaxed the gap.", "In r²SCAN, PBEsol and LAK: under 1% of the channels pass, so this is tunnelling, for which the method gives only trends and orders of magnitude."], "structure": {"about": "The relaxed slab. Its first 30 atoms and its next 30 are perfect crystal, which the lower and the upper lead continue.", "cell_A": [[6.5102, 0.0, 0.0], [-3.2551, 9.3966, 0.0], [0.0, 0.0, 42.0]], "atoms_A": [["Si", 2.17, 7.517, 11.103], ["Si", 5.425, 1.879, 11.103], ["Si", -1.085, 5.638, 11.103], ["Si", 2.17, 0.0, 11.103], ["Si", 2.17, 3.759, 11.103], ["Co", 1.085, 5.638, 10.336], ["Co", 4.34, 0.0, 10.336], ["Co", 4.34, 3.759, 10.336], ["Co", -2.17, 7.517, 10.336], ["Co", 1.085, 1.879, 10.336], ["Si", 3.255, 5.638, 9.569], ["Si", 0.0, 0.0, 9.569], ["Si", 0.0, 3.759, 9.569], ["Si", 0.0, 7.517, 9.569], ["Si", 3.255, 1.879, 9.569], ["Si", 4.34, 0.0, 8.034], ["Si", 4.34, 3.759, 8.034], ["Si", -2.17, 7.517, 8.034], ["Si", 1.085, 1.879, 8.034], ["Si", 1.085, 5.638, 8.034], ["Co", 0.0, 7.517, 7.267], ["Co", 3.255, 1.879, 7.267], ["Co", 3.255, 5.638, 7.267], ["Co", 0.0, 0.0, 7.267], ["Co", 0.0, 3.759, 7.267], ["Si", 2.17, 7.517, 6.5], ["Si", 5.425, 1.879, 6.5], ["Si", -1.085, 5.638, 6.5], ["Si", 2.17, 0.0, 6.5], ["Si", 2.17, 3.759, 6.5], ["Si", -1.306, 8.558, 29.851], ["Si", 1.949, 2.92, 29.851], ["Si", 1.949, 6.678, 29.851], ["Si", 5.204, 1.04, 29.851], ["Si", -1.306, 4.799, 29.851], ["Co", 3.034, 8.558, 30.618], ["Co", -0.221, 2.92, 30.618], ["Co", -0.221, 6.678, 30.618], ["Co", 3.034, 1.04, 30.618], ["Co", 3.034, 4.799, 30.618], ["Si", 0.864, 1.04, 31.386], ["Si", 0.864, 4.799, 31.386], ["Si", 0.864, 8.558, 31.386], ["Si", 4.119, 2.92, 31.386], ["Si", 4.119, 6.678, 31.386], ["Si", -0.221, 6.678, 32.92], ["Si", 3.034, 1.04, 32.92], ["Si", 3.034, 4.799, 32.92], ["Si", 3.034, 8.558, 32.92], ["Si", -0.221, 2.92, 32.92], ["Co", 4.119, 6.678, 33.687], ["Co", 0.864, 1.04, 33.687], ["Co", 0.864, 4.799, 33.687], ["Co", 0.864, 8.558, 33.687], ["Co", 4.119, 2.92, 33.687], ["Si", -1.306, 8.558, 34.455], ["Si", 1.949, 2.92, 34.455], ["Si", 1.949, 6.678, 34.455], ["Si", 5.204, 1.04, 34.455], ["Si", -1.306, 4.799, 34.455], ["Si", 4.325, 3.75, 17.05], ["Si", -2.17, 7.505, 17.107], ["Si", 1.085, 1.877, 17.008], ["Si", 1.087, 5.623, 17.031], ["Si", 4.341, -0.001, 17.103], ["Co", 3.247, 1.885, 16.377], ["Co", 3.247, 5.615, 16.392], ["Co", 0.006, 0.009, 16.341], ["Co", -0.011, 3.749, 16.434], ["Co", 0.005, 7.491, 16.343], ["Si", 5.41, 1.88, 15.71], ["Si", -1.101, 5.62, 15.717], ["Si", -1.068, 9.379, 15.751], ["Si", 2.153, 3.753, 15.687], ["Si", 2.186, 7.514, 15.754], ["Si", 3.253, 5.638, 14.123], ["Si", -0.007, 0.001, 14.098], ["Si", -0.006, 3.757, 14.141], ["Si", -0.007, 7.516, 14.1], ["Si", 3.252, 1.878, 14.114], ["Co", 2.157, 3.759, 13.397], ["Co", 2.168, 7.518, 13.421], ["Co", 5.419, 1.882, 13.404], ["Co", -1.091, 5.635, 13.408], ["Co", 2.168, -0.003, 13.419], ["Si", 4.331, 3.759, 12.645], ["Si", -2.176, 7.516, 12.635], ["Si", 1.079, 1.877, 12.646], ["Si", 1.08, 5.64, 12.647], ["Si", 4.335, -0.001, 12.634], ["Si", -0.254, 2.985, 23.805], ["Si", -0.226, 6.671, 23.868], ["Si", 3.14, 1.036, 23.753], ["Si", 3.043, 4.795, 23.712], ["Si", 3.011, 8.521, 23.833], ["Co", 4.133, 2.916, 24.498], ["Co", 4.098, 6.643, 24.455], ["Co", 0.862, 1.01, 24.374], ["Co", 0.877, 4.79, 24.5], ["Co", 0.853, 8.561, 24.482], ["Si", -1.307, 4.802, 25.267], ["Si", -1.322, 8.547, 25.235], ["Si", 1.95, 2.875, 25.348], ["Si", 1.938, 6.671, 25.258], ["Si", 5.229, 1.036, 25.253], ["Si", 0.864, 1.032, 26.763], ["Si", 0.857, 4.803, 26.787], ["Si", 0.865, 8.558, 26.776], ["Si", 4.132, 2.917, 26.79], ["Si", 4.116, 6.678, 26.767], ["Co", 5.216, 1.035, 27.544], ["Co", -1.309, 4.803, 27.557], ["Co", -1.31, 8.561, 27.538], ["Co", 1.946, 2.916, 27.565], ["Co", 1.951, 6.678, 27.554], ["Si", -0.225, 2.919, 28.315], ["Si", -0.224, 6.685, 28.299], ["Si", 3.043, 1.034, 28.314], ["Si", 3.034, 4.799, 28.316], ["Si", 3.035, 8.553, 28.305], ["F", 1.726, 0.074, 21.226], ["F", 3.841, 3.764, 20.596], ["Co", 1.93, 2.878, 23.048], ["F", -0.413, 1.318, 21.247], ["F", -2.147, 7.554, 18.707], ["F", 1.791, 2.611, 19.776], ["Si", 0.943, 1.173, 22.069], ["Si", 2.305, 3.561, 20.976], ["F", 1.095, 9.346, 18.703], ["F", 1.619, 4.952, 20.6]]}, "run_times": ["r²SCAN relaxation of a bulk crystal, in our DFT code (3 atoms): 5 s on 16 vCPUs (AMD EPYC).", "r²SCAN relaxation of the bulk crystals on their common plane lattice, in our DFT code (3 atoms): 7 s on 16 vCPUs (AMD EPYC).", "search for the stack's forms with the learned potentials PET-MAD-XS and PET-MAD, 10 runs (127 to 130 atoms): 1,650 to 6,773 s each on 16 vCPUs (AMD EPYC, Intel Xeon).", "r²SCAN relaxation of the stack, in our DFT code, 12 runs (130 atoms): 267 to 2,078 s each on 16 vCPUs (AMD EPYC, Intel Xeon).", "r²SCAN single point of a strained bulk crystal, in our DFT code (3 atoms): 33 s on 16 vCPUs (Intel Xeon).", "r²SCAN single point, in our DFT code (130 atoms): 60 s on one H100.", "r²SCAN single point, in our DFT code, 2 runs (130 atoms): 2,083 to 2,121 s each on 32 vCPUs (Intel Xeon).", "search for the weakest cut with the learned potentials PET-MAD-XS and PET-MAD, 2 runs (130 atoms): 444 to 452 s each on 16 vCPUs (Intel Xeon).", "r²SCAN relaxation of one of the parted halves, in our DFT code, 12 runs (61 to 69 atoms): 74 to 427 s each on 16 vCPUs (AMD EPYC, Intel Xeon, Intel Xeon 6975P-C).", "r²SCAN single point, in our DFT code, 2 runs (62 to 68 atoms): 708 to 1,263 s each on 16 vCPUs (AMD EPYC).", "PBEsol relaxation of a bulk crystal, in our DFT code (3 atoms): 5 s on 16 vCPUs (AMD EPYC).", "PBEsol single point, in our DFT code, 2 runs (62 to 68 atoms): 435 to 995 s each on 16 vCPUs (AMD EPYC, Intel Xeon).", "RPBE relaxation of a bulk crystal, in our DFT code (3 atoms): 14 s on 16 vCPUs (Intel Xeon).", "RPBE single point, in our DFT code, 2 runs (62 to 68 atoms): 751 to 815 s each on 16 vCPUs (Intel Xeon).", "PBEsol single point, in our DFT code (130 atoms): 35 s on one H100.", "RPBE single point, in our DFT code (130 atoms): 35 s on one H100.", "r²SCAN transmission in our DFT code, 6 runs (220 atoms): 86 to 237 s each on one H100.", "PBEsol transmission in our DFT code, 2 runs (220 atoms): 69 to 159 s each on one H100.", "LAK transmission in our DFT code, 2 runs (220 atoms): 87 to 198 s each on one H100."]}